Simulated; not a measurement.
{"formula": "B4C", "space_group": "R-3m", "property": "relaxed structure and ground state", "method": {"name": "rev-vdW-DF2", "program": "VASP 6.6.1", "in_general": "The crystal is relaxed with density functional theory in VASP, a plane-wave PAW code, using rev-vdW-DF2, a nonlocal van der Waals functional, with spin. DFT starts from a learned potential's guess (PET-MAD or PET-OMat) where that lies near the starting structure, and from the starting structure too where the guess goes far. A few collinear magnetic orders are tried wherever a moment survives, and the relaxation keeps the starting symmetry unless such an order lowers it. All this is at 0 K, for perfectly ordered crystals, without zero-point energy, spin–orbit coupling or a Hubbard U. VASP gives the energies, forces and stresses, and our own optimiser moves the atoms and the cell, with the stress corrected for the finite cutoff.", "caveats": ["This is the ideal B₁₂(CCC) structure that was first published. Real boron carbide has mostly B₁₁C icosahedra and C–B–C chains, and a model of that is calculated apart."]}, "values": {"volume_Å3_per_atom": 7.39, "density_g_per_cm3": 2.48, "formation_energy_eV_per_atom": -0.043, "band_gap_eV": 1.54, "least_direct_gap_eV": 1.57, "magnetic_order": "none"}, "structure": {"cell": {"a": 5.635, "c": 12.091}, "sites": [["B", "18h", 0.108, 0.892, 0.386], ["B", "18h", 0.1658, 0.8342, 0.1406], ["C", "3a", 0, 0, 0], ["C", "6c", 0, 0, 0.1102]], "relaxed_in": "rev-vdW-DF2", "starting_structure": "a calculated one from the Materials Project", "before_relaxation": {"space_group": "R-3m", "cell": {"a": 5.634, "c": 12.077}, "sites": [["B", "18h", 0.108, 0.892, 0.3861], ["B", "18h", 0.1659, 0.8341, 0.1405], ["C", "3a", 0, 0, 0], ["C", "6c", 0, 0, 0.1099]]}}, "notes_on_the_results": {"notes": ["Relaxed B₄C: space group R-3m, 15 atoms in the primitive cell, 7.39 Å³ per atom, 2.48 g/cm³", "Neighbours: B1 has 6 B (1 at 1.71, 3 at 1.79 and 2 at 1.83 Å). B2 has 1 C at 1.66 Å and 5 B (2 at 1.75 and 3 at 1.79 Å). C1 has 2 C at 1.33 Å (180° apart). C2 has 1 C at 1.33 Å and 3 B at 1.66 Å.", "Formation energy: −0.043 eV per atom, from α-rhombohedral B (space group R-3m) and graphite (space group P6_3/mmc).", "Magnetism: no moments survive from a start with parallel spins.", "Band gap (rev-vdW-DF2): 1.54 eV, indirect, from a point near k = (0.33, 0, 0.29) to a point near k = (0.54, 0, 0.24). At their nearest, the two edges' k-points lie 0.26 Å⁻¹ apart. The least direct gap is 1.57 eV, at the zone-boundary point k = (0.5, 0, 0.5). Here k is in the reciprocal axes of the conventional cell."]}, "run_times": {"this_calculation": ["The learned potential PET-MAD, first guess at the structure, which DFT may not use (15 atoms): 11 s on 4 vCPUs (AMD EPYC).", "VASP, rev-vdW-DF2 single point, 2 runs (15 atoms): 18 s (50 k-points, spin-polarised, light settings) and 34 s (243 k-points) on 32 vCPUs (AMD EPYC).", "The learned potential PET-OMat, finite-difference Hessian to precondition DFT's relaxation (15 atoms): 10 s on 4 vCPUs (AMD EPYC).", "VASP, rev-vdW-DF2 relaxation (15 atoms, 50 k-points, 3 steps): 55 s on 32 vCPUs (AMD EPYC).", "VASP, rev-vdW-DF2 single point with band energies (15 atoms, 80 k-points, bands at 114 k-points): 40 s on 32 vCPUs (AMD EPYC).", "Together these used 80 vCPU-minutes."]}}